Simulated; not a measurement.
{"formula": "Cs2V5O13", "space_group": "I4mm", "property": "Bader charges", "method": {"name": "r²SCAN+U (U = 1 eV on V), with Bader's analysis of the density", "program": "our DFT code", "known_error": "In our tests on over 100 crystals, our DFT code's and VASP's mean charges of an element differed by 0.01 e in the median, and by about 0.3 e at most, in perchlorates, where our DFT code's match a calculation with all the electrons."}, "notes": ["Sites are numbered by element in the order of the structure's list, and are given only where an element's atoms differ by 0.05 e or more.", "A Bader charge is not an oxidation state: in a salt it's usually smaller, and in an alloy it also counts how the atoms share the space.", "Our own script averages the atoms' charges, and gives any maximum of the density on a bond between two like atoms of a non-metal or metalloid to those atoms.", "The remaining notes are on the crystal's structure and ground state.", "r²SCAN+U can choose the wrong magnetic order, or give one to a crystal that really has none.", "A U can give moments to a compound with one d electron that really has none, as it does the metal SrVO₃, and VO₂, whose ions really pair."], "values": {"mean_charges_e": {"Cs": 0.92, "V": 2.25, "O": -1.01}, "charges_of_unlike_sites_e": {"V1": 2.16, "V2": 2.28, "O1": -0.85, "O2": -1.07, "O3": -0.87, "O4": -1.13}, "mean_basin_volumes_Å3": {"Cs": 34.8, "V": 7.9, "O": 17.9}}, "structure": {"cell": {"a": 7.812, "c": 11.732}, "sites": [["Cs", "4b", 0, 0.5, 0], ["V", "2a", 0, 0, 0.1046], ["V", "8c", 0.2228, 0.2228, 0.7512], ["O", "2a", 0, 0, 0.9687], ["O", "8c", 0.17, 0.17, 0.1477], ["O", "8c", 0.2147, 0.2147, 0.3745], ["O", "8d", 0.2666, 0, 0.7333]], "relaxed_in": "r²SCAN+U (U = 1 eV on V)", "starting_structure": "a calculated one from the Materials Project"}, "ground_state": {"method": "r²SCAN+U", "program": "our DFT code", "energy_above_hull_meV_per_atom": 0, "magnetic_order": "antiferromagnetic"}, "notes_on_the_results": {"notes": ["The basins leave out 5% of the cell, where the density is under 0.001 electrons per bohr³."]}, "run_times": {"this_property": ["Our DFT code, r²SCAN+U single point with Bader charges (40 atoms, 256 k-points, spin-polarised): 7.4 min on 16 vCPUs (AMD EPYC)."]}}